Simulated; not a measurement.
{"formula": "TlNdS2", "space_group": "R-3m", "property": "electric field gradients and quadrupole couplings", "method": {"name": "r²SCAN+rVV10", "program": "our DFT code", "known_error": "In our tests on 74 crystals, 83 quadrupole couplings of various elements lay typically 10% from the measured ones, and within 25% four times in five, though small ones can be far off."}, "notes": ["The gradients are for atoms at rest. Vzz is the tensor's principal value of largest size. A coupling is the size of eQVzz/h, for the isotope's tabulated quadrupole moment Q (Stone, IAEA, INDC(NDS)-0833, 2021).", "Spin–orbit coupling is left out, which can move the gradients at and beside Tl. In our tests it moved some heavy elements' by next to nothing, and Bi's in Bi₂Se₃ by over half.", "We haven't compared a gradient at Tl with measurement, so the known error doesn't cover it.", "Any hyperfine field from the 4f moments of Nd is left out.", "The remaining notes are on the crystal's structure and ground state.", "Nd is calculated as trivalent, with its 4f electrons held in the core, so their moment and levels are left out. Its PAW file is pslibrary's, regenerated with an added f projector that was set by agreement with VASP.", "The gap in r²SCAN+rVV10 is typically 20 to 30% too narrow, by our tests.", "The ground state's values with spin–orbit coupling are our DFT code's without it, plus the changes that VASP finds in r²SCAN, since our DFT code can't add it with our PAW files that hold 4f electrons in the core."], "values": {"sites": {"Tl": {"Vzz_1e21_V_per_m2": -5.99, "asymmetry": 0.0}, "Nd": {"Vzz_1e21_V_per_m2": null}, "S": {"Vzz_1e21_V_per_m2": 0.99, "asymmetry": 0.0, "Vzz_axis": "along c", "isotope": "33S", "quadrupole_coupling_size_MHz": 1.66, "highest_NQR_line_MHz": 0.83}}}, "structure": {"cell": {"a": 4.145, "c": 22.288}, "sites": [["Tl", "3a", 0, 0, 0], ["Nd", "3b", 0, 0, 0.5], ["S", "6c", 0, 0, 0.2358]], "relaxed_in": "r²SCAN+rVV10", "starting_structure": "a calculated one from the Materials Project"}, "ground_state": {"method": "r²SCAN+rVV10", "program": "our DFT code", "energy_above_hull_meV_per_atom": 0, "magnetic_order_without_4f_moments": "none"}, "notes_on_the_results": {"notes": ["In 10²¹ V/m², Vzz comes out as +3.65 (asymmetry 0.00) at Nd. That isn't given as a value, since the 4f electrons are frozen as a round shell, which leaves out their own gradient.", "By Löwdin's projections, S's p orbital along the axis of Vzz holds 1.56 electrons, and the two across it 1.60 each on average. These counts move charge from anions to cations, so they compare only between sites with like neighbours, and to about 0.03 electron. In our tests an imbalance of under 0.2 electron followed the gradient poorly."]}, "run_times": {"this_property": ["Our DFT code, r²SCAN+rVV10 single point with electric field gradients (4 atoms, 392 k-points): 7 s on 4 vCPUs (AMD EPYC).", "Our DFT code, r²SCAN+rVV10 single point (4 atoms, 392 k-points): 7 s on 4 vCPUs (AMD EPYC).", "Together these used 56 vCPU-seconds."]}}